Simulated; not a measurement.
{"formula": "Ba2RhIr3Sb4", "space_group": "P-4m2", "property": "Mössbauer parameters", "of": {"nucleus": "193Ir"}, "method": {"name": "r²SCAN", "program": "dft", "known_error": "These runs use the DFT code's usual PAW data, as the ground state did."}, "notes": ["The hyperfine field rests on the calculated magnetic order, leaves out its orbital and dipolar parts, which can be as large, and isn't given as a value. It has hardly been tested at this nucleus, and may be several times off.", "Spin–orbit coupling is left out, which can move the gradients at and beside Ir and Sb. In our tests it moved some heavy elements' by next to nothing, and Bi's in Bi₂Se₃ by over half.", "The gradients are those of the magnetic state, whose order, uneven filling of the orbitals or slight distortion can give a site a gradient or an asymmetry that the structure's symmetry forbids.", "The remaining notes are on the crystal's structure and ground state.", "The magnetic orders were compared without spin–orbit coupling, which is strong on Rh, and can change which is lowest."], "caution": "Some of these results are doubtful; see the notes after them.", "structure": {"cell": {"a": 4.679, "c": 10.577}, "sites": [["Ba", "2g", 0, 0.5, 0.2505], ["Rh", "1a", 0, 0, 0], ["Ir", "1b", 0.5, 0.5, 0], ["Ir", "2g", 0, 0.5, 0.6192], ["Sb", "1c", 0.5, 0.5, 0.5], ["Sb", "1d", 0, 0, 0.5], ["Sb", "2g", 0, 0.5, 0.8738]], "relaxed_in": "r²SCAN", "starting_structure": "a calculated one from the Alexandria database"}, "values": {"sites": {"Ir1": {"isomer_shift_mm_per_s": -0.81, "quadrupole_splitting_mm_per_s": -0.33, "Vzz_1e21_V_per_m2": -2.17, "asymmetry": 0, "Vzz_axis": "along c", "contact_hyperfine_field_T": null}, "Ir2": {"isomer_shift_mm_per_s": -0.11, "quadrupole_splitting_mm_per_s": -0.79, "Vzz_1e21_V_per_m2": -5.08, "asymmetry": 0.18, "Vzz_axis": "along c (towards a neighbouring Sb)", "contact_hyperfine_field_T": null}}, "mean_isomer_shift_mm_per_s": -0.34}, "ground_state": {"method": "r²SCAN", "program": "dft", "energy_above_hull_meV_per_atom": 32, "magnetic_order": "ferromagnetic", "kind_of_order_is_decided_in_this_method": false}, "notes_on_the_results": {"notes": ["The parameters are for atoms at rest. Velocities are for the γ ray of 73 keV. The splitting has the sign of eQVzz, for the ground level's tabulated quadrupole moment Q of +751 mb (Stone, IAEA, INDC(NDS)-0833, 2021). A site's number counts its element's sites in the structure's order.", "At Ir1, a coarser mesh of k-points changes the quadrupole splitting by 0.03 mm/s.", "At Ir1 the calculation gives a contact hyperfine field of +46.2 T, counted as positive along the crystal's net spin moment.", "At Ir2 the calculation gives a contact hyperfine field of −1.5 T, counted as positive along the crystal's net spin moment.", "By Löwdin's projections in the DFT code, Ir1's d orbitals hold 8.21 electrons, and dxy + dx²−y² − (dxz + dyz)/2 − dz² is −0.23, with z along the axis of Vzz; Ir2's d orbitals hold 8.24 electrons, and dxy + dx²−y² − (dxz + dyz)/2 − dz² is −0.16, with z along the axis of Vzz. These counts move charge from anions to cations, so they compare only between sites with like neighbours, and to about 0.03 electron. A positive imbalance makes Vzz more positive, but uneven p orbitals, which aren't counted, often outweigh it.", "The isomer shift is against Ir metal, from the density at the nucleus by a straight line that is fitted to the measured shifts of 7 sites. So few sites make the known error itself unsure, and five of them are complex ions, which we calculated in salts of our own choice.", "The remaining notes are on the crystal's structure and ground state.", "The magnetic order is undecided, since the lowest states are too close to rank with confidence. DFT often gives a metal weak moments that the real one lacks, so this one's may not be real."]}, "run_times": {"this_property": ["r²SCAN single point with electric field gradients (10 atoms, 1,690 k-points, spin-polarised): 2.5 min on 16 vCPUs (Intel Xeon).", "r²SCAN single point with electric field gradients on a coarser k-mesh as a check (10 atoms, 784 k-points, spin-polarised): 6.2 min on 4 vCPUs (Intel Xeon).", "r²SCAN single point (10 atoms, 512 k-points, spin-polarised): 48 s on 16 vCPUs (AMD EPYC).", "Together these used 78 vCPU-minutes."]}}